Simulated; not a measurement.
{"formula": "Bi2Te3", "space_group": "R3m", "property": "infrared spectrum", "method": {"name": "r²SCAN+rVV10, from the harmonic vibrations at Γ and the Born charges, with the response to a field in r²SCAN", "program": "dft", "known_error": "In our tests of r²SCAN on 200 measured infrared and Raman lines of 41 crystals, half of the frequencies were within 1.6% and nine in ten within 7%, soft ones worst, but no intensity was compared with a measurement."}, "notes": ["By symmetry, the optical modes are 4A1 + 4E, seen in both Raman and infrared spectra.", "Only a few kinds of bond are examined in naming a mode's motion, so it may also stretch others.", "The lines are at their harmonic, transverse frequencies. Stability away from Γ wasn't calculated. Intensities are areas, averaged over directions and for a mole of the formula as it's written. A relative one has the largest as 100. Brackets give the direction of the field that is absorbed. Only the main shares of the kinetic energy are given.", "r²SCAN can greatly overstate the polar distortion of a salt of Pb or Bi, and the frequencies and the static permittivity may then be well off.", "The remaining notes are on the crystal's structure and ground state.", "The ground state's two gaps alone don't show whether spin–orbit coupling has inverted the bands.", "Without spin–orbit coupling, the gap in r²SCAN+rVV10 of a compound of Pb, Bi or Po can be far wider than the real one, as it is in PbTe and Bi₂Te₃.", "With spin–orbit coupling a gap in r²SCAN+rVV10 is usually too narrow, unless the bands are inverted, so it needn't be nearer the real one than the gap without."], "caution": "Some of these results are doubtful; see the notes after them.", "values": {"infrared_active_lines": 8, "strongest_line_cm-1": 77, "its_intensity_km_per_mol": 1109, "total_intensity_km_per_mol": 1546, "highest_polar_longitudinal_frequency_cm-1": 147, "lines": [{"frequency_cm-1": 33, "symmetry": "E (⊥ c)", "relative_intensity": 0, "raman_active": true, "kinetic_energy": "Bi 76%, Te 24%"}, {"frequency_cm-1": 63, "symmetry": "A1 (∥ c)", "relative_intensity": 0, "raman_active": true, "kinetic_energy": "Bi 52%, Te 48%"}, {"frequency_cm-1": 77, "symmetry": "E (⊥ c)", "relative_intensity": 100, "raman_active": true, "kinetic_energy": "Te 64%, Bi 36%", "motion": "stretches Bi–Te"}, {"frequency_cm-1": 102, "symmetry": "E (⊥ c)", "relative_intensity": 0, "raman_active": true, "kinetic_energy": "Te 77%, Bi 23%"}, {"frequency_cm-1": 104, "symmetry": "E (⊥ c)", "relative_intensity": 20, "raman_active": true, "kinetic_energy": "Te 88%"}, {"frequency_cm-1": 108, "symmetry": "A1 (∥ c)", "relative_intensity": 11, "raman_active": true, "kinetic_energy": "Te 94%", "motion": "stretches Bi–Te"}, {"frequency_cm-1": 140, "symmetry": "A1 (∥ c)", "relative_intensity": 7, "raman_active": true, "kinetic_energy": "Te 58%, Bi 42%", "motion": "stretches Bi–Te"}, {"frequency_cm-1": 147, "symmetry": "A1 (∥ c)", "relative_intensity": 0, "raman_active": true, "kinetic_energy": "Te 52%, Bi 48%"}]}, "structure": {"cell": {"a": 4.371, "c": 32.132}, "sites": [["Bi", "3a", 0, 0, 0], ["Bi", "3a", 0, 0, 0.13], ["Te", "3a", 0, 0, 0.2799], ["Te", "3a", 0, 0, 0.5169], ["Te", "3a", 0, 0, 0.7318]], "relaxed_in": "r²SCAN+rVV10", "starting_structure": "a calculated one from the Alexandria database"}, "ground_state": {"method": "r²SCAN+rVV10", "program": "dft", "energy_above_hull_meV_per_atom": 10, "magnetic_order": "none"}, "notes_on_the_results": {"notes": ["The Born charges, as means over directions and each element's atoms, are 4.81 for Bi and −3.21 for Te. A line's dipole needn't follow from the mean Born charges, since their principal values run from 2.73 to 5.90 for Bi and from −4.52 to −0.53 for Te.", "Spin–orbit coupling more than halves the gap in r²SCAN+rVV10, so these values, which leave it out, may be far off.", "The remaining notes are on the crystal's structure and ground state.", "The crystal lies 10 meV per atom above another structure of this formula, a measured one (COD 9012064) in space group R-3m."]}, "run_times": {"this_property": ["r²SCAN+rVV10 finite-difference Γ-point phonons with their ground state (5 atoms, 338 k-points): 49 s on 16 vCPUs (AMD EPYC).", "r²SCAN DFPT permittivity and Born charges with their ground state (5 atoms, 338 k-points, further k-points of its own for the field's response): 47 s on 16 vCPUs (AMD EPYC).", "Together these used 26 vCPU-minutes."]}}